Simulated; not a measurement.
{"formula": "HfPd3In2", "space_group": "Cmmm", "property": "relaxed structure and formation energy", "method": {"name": "r²SCAN", "program": "dft", "known_error": "On alloys and other crystals with few anions or none in our tests, it missed measured formation enthalpies by 0.05 eV per atom and volumes by 1.5% on average. Its competing phases and elements may have used any of our builds. Put on one zero, their energies agreed within 0.13 meV per atom in nine of ten, but about one magnetic run in fifty ended in another state."}, "notes": ["A learned potential took the relaxation's first steps, and DFT finished it. No distortion of lower symmetry was looked for, except any that an order of spins or orbitals brings, so the crystal may be unstable against one.", "The values with spin–orbit coupling rest on a further run, with no atom moved. All the others leave it out.", "The hull is built from a list of measured and predicted phases of these elements, in the same method. Most of those were relaxed by a learned potential and then loosely by DFT, which in a few left the potential's cell as it was.", "In our tests the cohesive energies of 22 transition metals missed by 0.4 eV per atom on average, and a compound carries its elements' errors in proportion.", "The states at the Fermi level are averaged over about 0.1 eV.", "A label such as Pd1 counts that element's sites, in the structure's order.", "The formation energy is relative to hcp Hf, fcc Pd (ferromagnetic in r²SCAN, unlike the real metal; the moments lower that metal by about 10 meV per Pd atom) and tetragonal In.", "Our list of phases has no other structure of this formula, so none was compared."], "values": {"formation_energy_eV_per_atom": -0.661, "energy_above_hull_meV_per_atom": 32, "cohesive_energy_eV_per_atom": 4.57, "band_gap_eV": 0.0, "states_at_fermi_level_per_eV_per_atom": 0.3, "unenhanced_sommerfeld_coefficient_mJ_per_K2_per_mol_of_atoms": 0.71, "density_g_per_cm3": 11.32, "volume_Å3_per_atom": 17.79, "magnetic_order": "none", "formation_energy_with_spin_orbit_eV_per_atom": -0.66, "band_gap_with_spin_orbit_eV": 0.0, "states_at_fermi_level_with_spin_orbit_per_eV_per_atom": 0.3, "dimensions_of_bonding": 3, "is_polar": false, "nearest_neighbours_Å": {"Hf–Pd": 2.75, "Pd–In": 2.81}, "neighbours": {"Hf": "8 Pd (2 at 2.75, 4 at 2.78 and 2 at 2.80 Å), 4 In at 3.25 Å and 2 Hf at 3.43 Å", "Pd1": "2 Hf at 2.80 Å, 6 In (2 at 2.83, 2 at 2.86 and 2 at 2.87 Å) and 1 Pd at 3.18 Å", "Pd2": "3 Hf (1 at 2.75 and 2 at 2.78 Å), 5 In at 2.81 to 3.01 Å and 3 Pd (1 at 2.98 and 2 at 3.16 Å)", "In1": "8 Pd (4 at 2.86 and 4 at 2.87 Å), 2 In at 3.25 Å and 4 Hf at 3.25 Å", "In2": "8 Pd (4 at 2.83 and 4 at 3.01 Å) and 6 In (2 at 3.25 and 4 at 3.34 Å)", "In3": "8 Pd (2 at 2.81, 2 at 2.86 and 4 at 2.93 Å), 2 Hf at 3.25 Å and 4 In (2 at 3.26 and 2 at 3.34 Å)"}, "lowest_mixture_of_other_formulas": [{"formula": "Pd2HfIn", "space_group": "Fm-3m", "share_of_atoms": 0.533, "formation_energy_eV_per_atom": -0.733, "structure_is_from": "the Materials Project"}, {"formula": "Pd2In3", "space_group": "P-3m1", "share_of_atoms": 0.333, "formation_energy_eV_per_atom": -0.556, "structure_is_from": "the Materials Project"}, {"formula": "HfPd3", "space_group": "P6_3/mmc", "share_of_atoms": 0.133, "formation_energy_eV_per_atom": -0.881, "structure_is_from": "the Materials Project"}], "energy_above_that_mixture_meV_per_atom": 32}, "structure": {"cell": {"a": 4.684, "b": 14.029, "c": 6.498}, "sites": [["Hf", "4i", 0, 0.1609, 0], ["Pd", "4k", 0, 0, 0.2556], ["Pd", "8n", 0, 0.3257, 0.2292], ["In", "2b", 0.5, 0, 0], ["In", "2c", 0.5, 0, 0.5], ["In", "4j", 0, 0.1694, 0.5]], "relaxed_in": "r²SCAN", "before_relaxation": {"source": "a calculated one from the Alexandria database", "space_group": "Cmmm", "cell": {"a": 4.717, "b": 14.136, "c": 6.563}, "sites": [["Hf", "4i", 0, 0.1609, 0], ["Pd", "4k", 0, 0, 0.2545], ["Pd", "8n", 0, 0.3251, 0.228], ["In", "2b", 0.5, 0, 0], ["In", "2c", 0.5, 0, 0.5], ["In", "4j", 0, 0.1688, 0.5]]}}, "notes_on_the_results": {"notes": ["No lower state came from starting with parallel or opposed spins."]}, "run_times": {"relaxation_and_ground_state": ["The learned potential PET-MAD, first guess at the structure, which DFT may not use (12 atoms): 9 s on 4 vCPUs (AMD EPYC).", "r²SCAN single point, 8 runs (12 atoms): from 13 s (144 k-points, light settings) to 40 s (144 k-points, spin-polarised, light settings) on 4 vCPUs (AMD EPYC), summing to 2.7 min.", "r²SCAN single point, 5 runs: from 12 s (12 atoms, 432 k-points) to 25 s (24 atoms, 96 k-points, spin-polarised, light settings) on 16 vCPUs (AMD EPYC), summing to 97 s.", "r²SCAN relaxation, 2 runs (12 atoms, 5 steps): 16 s (200 k-points) and 22 s (432 k-points) on 16 vCPUs (AMD EPYC).", "r²SCAN single point with band energies (12 atoms, 192 k-points, bands at 188 k-points): 22 s on 16 vCPUs (AMD EPYC).", "r²SCAN single point with density of states (12 atoms, 96 k-points, 768-point k-mesh for the density of states): 13 s on 16 vCPUs (AMD EPYC).", "r²SCAN+SOC single point with density of states (12 atoms, 96 k-points, 768-point k-mesh for the density of states): 45 s on 16 vCPUs (AMD EPYC).", "Together these used 69 vCPU-minutes."]}}